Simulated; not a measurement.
{"formula": "Bi10Mo3O24", "space_group": "C2", "property": "point defect", "of": {"defect": "O vacancy", "site": ["O", "4c", 0.1084, 0.7557, 0.4247]}, "method": {"name": "r²SCAN supercell at one k-point, searched from several starting structures in PBEsol, corrected for its size, and set against HSE06's band edges", "program": "VASP 6.6.1, with our DFT code for the band edges and the permittivity, and pydefect 0.10.1 for the correction", "known_error": "Seven anion vacancies' levels were 0.6 eV from measured ones on average; formation energies were 0.5 eV off for Schottky and Frenkel pairs, nearly all in halides, and a like calculation of neutral oxygen vacancies was 0.8 eV off."}, "notes": ["Charges from +2 to −2 were calculated, in a supercell of 74 atoms whose images lie 10.4 Å apart. There, at one mean-value k-point, away from Γ, VASP relaxed 13 defect structures with PBEsol, and then, with r²SCAN, the best at each charge that the defect held. A relaxation stops, often at its first step in the second functional, once it is predicted to gain under 4 meV more in the first or 8 meV in the second, and that gain is counted. One that runs out of steps may have up to 50 meV left. The size correction (after Kumagai and Oba) uses a static permittivity of 24 to 39 by axis. Of three sites it is on the one that is lowest at a charge of +2, by 0.16 and 0.71 eV in PBEsol. Its other charges were started only there, and on another site its levels may differ. Of the 13 sites that O has, only three were calculated.", "The remaining notes are on the crystal's structure and ground state.", "With spin–orbit coupling a gap in r²SCAN is usually too narrow, so it needn't be nearer the real one than the gap without."], "caution": "Some of these results are doubtful; see the notes after them.", "values": {"host_band_gap_eV": 3.82, "stable_charges": [2, 1, 0, -1], "further_charges_may_be_stable": true, "transition_levels": [{"charges": "+2/+1", "above_valence_band_eV": 2.77, "below_conduction_band_eV": 1.05, "kind": "electron localised at the defect"}, {"charges": "+1/0", "above_valence_band_eV": 2.91, "below_conduction_band_eV": 0.91}, {"charges": "0/-1", "above_valence_band_eV": 3.17, "below_conduction_band_eV": 0.65}], "formation_energy_with_fermi_level_at_valence_band_top_eV": {"+2": -3.82, "+1": -1.05, "0": 1.85, "-1": 5.02}, "formation_energy_with_fermi_level_in_mid_gap_eV": -0.01, "growth_for_these_energies": {"favours_the_defect": "most", "chemical_potentials_from_elements_at_0_K_eV": {"O": -2.19}, "in_equilibrium_with": ["elemental Bi", "solid Bi₂MoO₆ from the Materials Project"]}, "opposite_growth": {"chemical_potentials_from_elements_at_0_K_eV": {"O": -1.1}, "in_equilibrium_with": ["O₂ gas at 1000 K and 1 bar"], "adds_to_formation_energy_eV": 1.08}, "unpaired_electrons": {"+2": 0, "+1": 1, "0": 0, "-1": 1}, "capture_of_a_carrier": {"charge_before": 1, "captures": "hole", "zero_phonon_line_eV": 2.77, "relaxation_energy_eV": 0.89, "mean_phonon_energy_meV": 70, "huang_rhys_factor": null, "classical_barrier_to_nonradiative_capture_eV": 0.99, "emission_peak_if_radiative_eV": 1.88, "emission_width_at_300_K_eV": 0.63}}, "structure": {"cell": {"a": 23.734, "b": 5.658, "c": 8.729, "beta": 95.89}, "sites": [["Bi", "4c", 0.0367, 0.0003, 0.324], ["Bi", "4c", 0.0759, 0.5, 0.5907], ["Bi", "4c", 0.1483, 0.4789, 0.2475], ["Bi", "4c", 0.1929, 0.9182, 0.5458], ["Bi", "4c", 0.2397, 0.4764, 0.8126], ["Mo", "2a", 0, 0.5169, 0], ["Mo", "4c", 0.1265, 0.9575, 0.9251], ["O", "2b", 0, 0.2047, 0.5], ["O", "2b", 0, 0.7186, 0.5], ["O", "4c", 0.0102, 0.3472, 0.8353], ["O", "4c", 0.06, 0.6987, 0.0512], ["O", "4c", 0.0757, 0.892, 0.7666], ["O", "4c", 0.1029, 0.2669, 0.405], ["O", "4c", 0.1086, 0.1364, 0.0813], ["O", "4c", 0.1084, 0.7557, 0.4247], ["O", "4c", 0.171, 0.7153, 0.9892], ["O", "4c", 0.1757, 0.1386, 0.8372], ["O", "4c", 0.1757, 0.5725, 0.6438], ["O", "4c", 0.222, 0.7493, 0.3478], ["O", "4c", 0.2231, 0.2642, 0.313]], "relaxed_in": "r²SCAN", "starting_structure": "a calculated one from the Materials Project"}, "ground_state": {"method": "r²SCAN", "program": "our DFT code", "energy_above_hull_meV_per_atom": 0, "magnetic_order": "none"}, "notes_on_the_results": {"notes": ["Aligned by the mean electrostatic potential, HSE06's valence-band top lies 0.49 eV below r²SCAN's, and its conduction-band bottom 0.30 eV above r²SCAN's, whose gap is 3.03 eV with the supercell's settings. These values leave out spin–orbit coupling, which narrows the ground state's gap by 0.12 eV. Unless it is said below, a deep level stays put while those edges move, so its depth changes by that edge's shift.", "At the level (+2/+1) the electron is localised on a single Mo (one with 5 O neighbours). Its energy is taken from the orbital that it fills, in the distorted cell with that orbital empty, since r²SCAN would spread it out, and moves with the conduction-band bottom from r²SCAN to HSE06.", "At a charge of +2, its 4 nearest Bi (at first 2.24 to 2.46 Å away) move about 0.25 Å outwards, and its 2 nearest O (at first 2.58 to 2.73 Å away) move about 0.3 Å inwards. At a charge of 0, its 4 nearest Bi (at first 2.24 to 2.46 Å away) move by up to 0.3 Å outwards and 0.2 Å inwards, and its 2 nearest O (at first 2.58 to 2.73 Å away) move about 0.05 Å outwards. At a charge of −1, with one unpaired electron and 73% of the atoms' spin on one Mo, its 4 nearest Bi (at first 2.24 to 2.46 Å away) move by up to 0.3 Å outwards and 0.3 Å inwards, and its 2 nearest O (at first 2.58 to 2.73 Å away) move by up to 0.2 Å outwards. At a charge of +1 the defect has the localised electron. 66% of its orbital is on one Mo, with 14% in all on two O nearby. The Mo's 5 bonds to O, of 1.76 to 2.62 Å, change by between −0.17 and +0.11 Å.", "At a charge of +1 the defect can capture a hole from the valence-band top, which frees 2.77 eV. The atoms then move, by 4.2 amu^½ Å in mass-weighted distance, and give 0.89 eV to phonons, so the emission peaks at 1.88 eV. Of that relaxation, 0.28 eV is the correction for the cell's size, mostly for the ions' polarisation beyond it. The motion and its forces are only those within the cell. By the forces that set off that motion, the phonons' mean energy is 70 meV, and so the Huang–Rhys factor is 13. That makes the band 0.59 eV wide at half its height in the cold, and 0.63 eV at 300 K. The two states' parabolas cross 0.99 eV up, which is the classical barrier to capture without light. Any error in HSE06's gap passes into these energies. Stiff modes rule the phonons' mean energy, and far softer ones the atoms' motion, so that Huang–Rhys factor can't be trusted. The hole is taken from its band's edge, though by this method it first traps itself in this crystal, by 0.48 eV, which would lower the zero-phonon line by as much. In our tests in GaN, this method's emission peaks were 0.15 to 0.9 eV too low.", "A separate search, for the crystal's neutral vacancies, which our DFT code relaxed from a learned potential's guesses, found this defect lower, with a formation energy at the valence-band top of 1.19 eV at a charge of 0, though perhaps on another site. So a stable charge or a level may be missing or wrong here. By this method an electron also traps itself in the perfect crystal, by 0.82 eV, so no more than the rest of its depth binds it to the defect.", "O₂ is taken as no richer than at 1000 K and 1 bar, and all else is at 0 K. With the Fermi level less than 1.91 eV above the valence-band top its energy is below zero, so it would form until it had pushed the Fermi level back.", "By this method, the last electron at a charge of −1 is bound hardly more deeply, if at all, than one that traps itself in the perfect crystal, which gains 0.82 eV with its self-interaction avoided. So it may belong or pass to the host, and that charge may not be stable. The charge +1 is stable by only 0.07 eV, which is within this method's error, so it may not be stable at all. In such a compound of Bi and Mo, HSE06's gap may be too wide as well as too narrow, and the levels' depths err with it. The edges' error also passes into the formation energies of charged states, and of those with a shallow or localised carrier.", "The remaining notes are on the crystal's structure and ground state.", "The ground state's band edges weren't searched for again with spin–orbit coupling, so its gap with that may be too wide.", "Without spin–orbit coupling, a wide gap in r²SCAN of an oxide of Bi is typically within about 10% of the measured edge of absorption."]}, "run_times": {"this_property": ["Our DFT code, r²SCAN single point (37 atoms, 25 k-points): 18 s on 16 vCPUs (AMD EPYC).", "Our DFT code, HSE06 single point with band energies (37 atoms, 15 k-points, bands at 4 k-points): 6.4 min on 16 vCPUs (AMD EPYC).", "Our DFT code, r²SCAN single point with band energies (37 atoms, 36 k-points, bands at 4 k-points): 24 s on 16 vCPUs (AMD EPYC).", "Our DFT code, r²SCAN DFPT Γ-point phonons, permittivity and Born charges with their ground state (37 atoms, 25 k-points, further k-points of its own for the field's response): 4.8 min on 16 vCPUs (AMD EPYC).", "Our DFT code, r²SCAN DFPT Γ-point phonons with their ground state (37 atoms, 80 k-points): 26 min on 16 vCPUs (AMD EPYC).", "pydefect, finite-size charge corrections, 24 runs: 2 to 6 s each on 4 vCPUs (Intel Xeon), summing to 63 s.", "Its runs, timed or not, include those on the perfect crystal, and any on an element, but not those behind its hull of competing phases."]}}